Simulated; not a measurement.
{"formula": "LiLaEuS3", "space_group": "C2/m", "property": "Bader charges", "method": {"name": "r²SCAN, with Bader's analysis of the density", "program": "our DFT code", "known_error": "In our tests on over 100 crystals, our DFT code's and VASP's mean charges of an element differed by 0.01 e in the median, and by about 0.3 e at most, in perchlorates, where our DFT code's match a calculation with all the electrons."}, "notes": ["Sites are numbered by element in the order of the structure's list, and are given only where an element's atoms differ by 0.05 e or more.", "A Bader charge is not an oxidation state: in a salt it's usually smaller, and in an alloy it also counts how the atoms share the space.", "Our own script averages the atoms' charges, and gives any maximum of the density on a bond between two like atoms of a non-metal or metalloid to those atoms.", "Electrons between the atoms, as in an electride, count as an atom's unless the density has a maximum there.", "The remaining notes are on the crystal's structure and ground state.", "r²SCAN can make the volume of a compound of divalent Eu 5% too small.", "r²SCAN can choose the wrong magnetic order in a metal."], "caution": "The crystal's structure or ground state is in some doubt; see the notes after the results.", "values": {"mean_charges_e": {"Li": 0.9, "La": 1.86, "Eu": 1.55, "S": -1.44}, "charges_of_unlike_sites_e": {"S1": -1.51, "S2": -1.53, "S3": -1.41, "S4": -1.38}, "mean_basin_volumes_Å3": {"Li": 4.0, "La": 20.7, "Eu": 20.6, "S": 32.6}}, "structure": {"cell": {"a": 17.512, "b": 4.043, "c": 8.347, "beta": 104.33}, "sites": [["Li", "4i", 0.0066, 0, 0.3023], ["La", "4i", 0.3333, 0, 0.3992], ["Eu", "4i", 0.3694, 0, 0.9327], ["S", "2a", 0, 0, 0], ["S", "2d", 0, 0.5, 0.5], ["S", "4i", 0.1637, 0, 0.3477], ["S", "4i", 0.1763, 0, 0.8414]], "relaxed_in": "r²SCAN", "starting_structure": "a calculated one from the Open Quantum Materials Database"}, "ground_state": {"method": "r²SCAN", "program": "our DFT code", "energy_above_hull_meV_per_atom": 50, "magnetic_order": "antiferromagnetic", "kind_of_order_is_decided_in_this_method": false}, "notes_on_the_results": {"notes": ["The remaining notes are on the crystal's structure and ground state.", "The magnetic order is undecided, since the lowest states are too close to rank with confidence.", "r²SCAN puts europium's filled 4f states too high, which often closes a gap. In that functional the crystal's electrons nearly fill whole bands, so the real one may well be a semiconductor."]}, "run_times": {"this_property": ["Our DFT code, r²SCAN single point with Bader charges (24 atoms, 144 k-points, spin-polarised): 2.7 min on 16 vCPUs (Intel Xeon)."]}}